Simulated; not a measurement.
{"formula": "Mg5Pt", "space_group": "Cmcm", "property": "optical response and colour of a metal", "method": {"name": "r²SCAN", "program": "dft", "known_error": "In our tests on 21 metals, its reflectance near 633 nm missed the measured one by 4 percentage points in the median, but by 19 to 28 in copper, TiN and AuAl₂, and in an earlier test by 38 in VN."}, "notes": ["The spectrum is that of independent particles, without local fields or spin–orbit coupling. The free electrons' damping isn't calculated, but taken as 0.1 eV. The transitions between bands are smeared by 0.1 eV, and their lifetimes, which would smooth peaks and dips, are left out.", "A reflectance is a flat surface's at normal incidence, and the colour is that of its mirror reflection in daylight. They and ε are means over polarisations. The film is free-standing and has that mean ε, and the sunlight is AM1.5G. The sphere is far smaller than the wavelength, and a value for a range is a mean over photon energy.", "The lowest plasmon is taken as the first energy at which ε₁ rises through zero with an ε₂ under 2, or under 5 if that zero is sharp. The strongest peak of energy loss can lie far higher. Over 8 eV ε₁ often grazes zero, so the plasmon can be many eV wide, and another zero could have counted. Its energy hasn't been tested against measurement."], "values": {"unscreened_plasma_energy_of_free_electrons_eV": 5.67, "least_unscreened_plasma_energy_over_polarisations_eV": 5.28, "polarisation_of_plasmon_and_onset": "along c", "lowest_plasmon_eV": 10.51, "interband_onset_eV": null, "reflectance_percent": {"450 nm": 79, "550 nm": 83, "633 nm": 84, "650 nm": 84}, "permittivity_at_633_nm": {"ε1": -22, "ε2": 12}, "interband_ε2": {"0.5 eV": 118, "0.75 eV": 78, "1 eV": 51, "1.25 eV": 33, "1.5 eV": 23, "2 eV": 11, "3 eV": 4.4, "5 eV": 1.9}, "plasmonic_quality_−ε1/ε2_at_633_nm": 1.9, "colour_CIELAB": {"L*": 93, "a*": 0, "b*": 3, "C*": 3}, "sunlight_absorbed_by_an_opaque_piece_percent": 17, "daylight_through_a_10_nm_film_percent": 29, "width_of_hyperbolic_range_eV": 0.0, "absorption_of_a_small_sphere_in_water_um2_per_um3": {"400 to 700 nm": 13, "700 to 1350 nm": 2.0}, "mean_interband_ε2_from_800_to_2500_nm": 55}, "structure": {"cell": {"a": 3.658, "b": 16.846, "c": 8.206}, "sites": [["Mg", "4a", 0, 0, 0], ["Mg", "4c", 0, 0.3738, 0.25], ["Mg", "4c", 0, 0.5806, 0.25], ["Mg", "8f", 0, 0.1864, 0.0538], ["Pt", "4c", 0, 0.7525, 0.25]], "relaxed_in": "r²SCAN", "starting_structure": "a calculated one from the Alexandria database"}, "ground_state": {"method": "r²SCAN", "program": "dft", "energy_above_hull_meV_per_atom": 79, "magnetic_order": "none"}, "notes_on_the_results": {"notes": ["The free electrons' plasma energy is 5.67 eV (5.4 along a, 5.3 along b and 6.3 along c). The plasmon is given for light polarised along c, where the crystal conducts best. With the transitions between bands, the lowest plasmon lies at 10.51 eV, where that polarisation's ε₁ rises through zero and ε₂, with the free electrons' part, is 0.74.", "For light polarised along c, the ε₂ of the transitions between bands is already over 1 at 0.3 eV, the lowest energy that is looked at, so no onset is given. A clear window, in which it stays under 1 just above the plasmon, is looked for only where the plasmon lies under 5 eV.", "At 633 nm, depending on the polarisation, it reflects 81% along a, 82% along b and 89% along c, a contrast of 8 points.", "The absorption of a small sphere of it in water has no strong, clear peak between 0.5 and 5 eV, but rises to 265 μm² per μm³ by 5 eV. The sphere's plasmon needs ε₁ near −3.5 and a small ε₂."]}, "run_times": {"this_property": ["r²SCAN single point with independent-particle optics (12 atoms, 270 k-points, 153 bands, k·p interpolation between the k-points): 4.9 min on 4 vCPUs (Intel Xeon)."]}}